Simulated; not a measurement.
{"formula": "C4H12Mo5N2O16", "space_group": "C2/c", "property": "Bader charges", "method": {"name": "r²SCAN+U+rVV10 (U = 2.7 eV on Mo), with Bader's analysis of the density", "program": "our DFT code", "known_error": "In our tests on over 100 crystals, our DFT code's and VASP's mean charges of an element differed by 0.01 e in the median, and by about 0.3 e at most, in perchlorates, where our DFT code's match a calculation with all the electrons."}, "notes": ["Sites are numbered by element in the order of the structure's list, and are given only where an element's atoms differ by 0.05 e or more.", "A Bader charge is not an oxidation state: in a salt it's usually smaller, and in an alloy it also counts how the atoms share the space.", "Our own script averages the atoms' charges, and gives any maximum of the density on a bond between two like atoms of a non-metal or metalloid to those atoms.", "The remaining notes are on the crystal's structure and ground state.", "In our tests on oxides, the gap in r²SCAN with a U missed measured ones by 0.5 eV on average, and was about as often too wide as too narrow."], "structure": {"cell": {"a": 23.288, "b": 5.54, "c": 14.266, "beta": 115.99}, "sites": [["N", "8f", 0.185, 0.2579, 0.4245], ["H", "8f", 0.1458, 0.1842, 0.361], ["H", "8f", 0.1674, 0.4155, 0.4421], ["H", "8f", 0.1662, 0.0672, 0.5355], ["H", "8f", 0.2157, 0.0837, -0.0107], ["H", "8f", 0.2192, 0.4384, 0.3294], ["H", "8f", 0.2486, 0.1416, 0.3656], ["Mo", "4e", 0, 0.1498, 0.25], ["Mo", "8f", 0.055, 0.3324, 0.9789], ["Mo", "8f", 0.0938, 0.2112, 0.6895], ["C", "8f", 0.2056, 0.0905, 0.5146], ["C", "8f", 0.237, 0.3095, 0.3935], ["O", "8f", 0.0108, 0.1676, 0.8562], ["O", "8f", 0.0245, 0.3389, 0.3563], ["O", "8f", 0.0483, 0.3874, 0.5592], ["O", "8f", 0.0666, 0.108, 0.069], ["O", "8f", 0.0838, 0.0482, 0.2716], ["O", "8f", 0.1067, 0.4442, 0.7733], ["O", "8f", 0.1306, 0.3818, 0.99], ["O", "8f", 0.1685, 0.1558, 0.6996]], "relaxed_in": "r²SCAN+U+rVV10 (U = 2.7 eV on Mo)", "starting_structure": "a measured one from the Crystallography Open Database"}, "values": {"mean_charges_e": {"N": -1.14, "H": 0.24, "Mo": 2.84, "C": 0.3, "O": -1.0}, "charges_of_unlike_sites_e": {"H1": 0.53, "H2": 0.52, "H3": 0.12, "H4": 0.05, "H5": 0.11, "H6": 0.08, "Mo1": 2.87, "Mo2": 2.85, "Mo3": 2.81, "O1": -1.13, "O2": -0.93, "O3": -1.17, "O4": -0.95, "O5": -1.1, "O6": -0.86, "O7": -0.93, "O8": -0.89}, "mean_basin_volumes_Å3": {"N": 10.2, "H": 4.9, "Mo": 9.3, "C": 7.8, "O": 15.1}}, "ground_state": {"method": "r²SCAN+U+rVV10", "program": "our DFT code", "energy_above_hull_meV_per_atom": 186, "magnetic_order": "none"}, "notes_on_the_results": {"notes": ["The basins leave out 4% of the cell, where the density is under 0.001 electrons per bohr³."]}, "run_times": {"this_property": ["Our DFT code, r²SCAN+U+rVV10 single point with Bader charges (78 atoms, 60 k-points): 2.2 min on 16 vCPUs (Intel Xeon)."]}}